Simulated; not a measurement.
{"formula": "CsTaVS5", "space_group": "P-1", "property": "refractive index and optical absorption", "method": {"name": "r²SCAN+rVV10 by independent particles, moved to HSE06's gap, without excitons, local fields, phonons or spin–orbit coupling", "program": "dft", "known_error": "We have no test on magnets, and in our tests on 54 other crystals with direct gaps over 1.2 eV, it missed the refractive index measured below the gap by 3% on average."}, "notes": ["HSE06 can open a false gap in a magnetic chalcogenide, pnictide or intermetallic compound of V, Cr, Fe, Co or Ni that is really a metal, or make a real gap far too wide: in one of our tests three times the measured one.", "The onsets share the error of HSE06's gap. In our tests on 44 magnetic insulators of 3d metals, HSE06 missed the measured gap, mostly an edge of absorption, by 0.7 eV on average, and was usually too wide.", "The remaining notes are on the crystal's structure and ground state.", "Without a U, the gap in r²SCAN+rVV10 of a compound with moments on an open d shell can be several times too narrow.", "r²SCAN+rVV10 can choose the wrong magnetic order, or give one to a crystal that really has none."], "caution": "Some of these results are doubtful; see the notes after them.", "values": {"refractive_index_at_long_wavelengths": 2.77, "electronic_permittivity": 7.66, "refractive_index_at_589_nm": 3.0, "refractive_index_at_589_nm_by_polarisation": {"nearly perpendicular to the ac plane": 2.48, "at 20° from c": 2.88, "at 22° from a": 3.6}, "birefringence_at_long_wavelengths": 0.704, "birefringence_at_589_nm": 1.123, "abbe_number": null, "onset_of_direct_absorption_at_1_per_μm_eV": 1.46, "onset_above_band_gap_eV": 0.03, "onset_of_direct_absorption_at_10_per_μm_eV": 1.47, "direct_absorption_at_589_nm_per_μm": 10, "efficiency_of_an_ideal_solar_cell_0.5_μm_thick_by_direct_absorption_percent": 27.9}, "structure": {"cell": {"a": 7.125, "b": 7.552, "c": 8.992, "alpha": 64.34, "beta": 88.41, "gamma": 71.71}, "sites": [["Cs", "2i", 0.0981, 0.1672, 0.1812], ["Ta", "2i", 0.2574, 0.4647, 0.499], ["V", "2i", 0.4904, 0.5304, 0.1496], ["S", "2i", 0.0815, 0.2474, 0.5275], ["S", "2i", 0.187, 0.6799, 0.2007], ["S", "2i", 0.2726, 0.3624, 0.7974], ["S", "2i", 0.4234, 0.7213, 0.5285], ["S", "2i", 0.4289, 0.7605, 0.877]], "relaxed_in": "r²SCAN+rVV10", "starting_structure": "a calculated one from the Open Quantum Materials Database"}, "ground_state": {"method": "r²SCAN+rVV10", "program": "dft", "energy_above_hull_meV_per_atom": 50, "magnetic_order": "antiferromagnetic", "kind_of_order_is_decided_in_this_method": false}, "notes_on_the_results": {"notes": ["Every transition is moved up by 0.92 eV, which makes the least direct gap 1.46 eV, as in HSE06. The band gap in HSE06 is 1.43 eV, and without phonons nothing is absorbed between the two.", "The transition across r²SCAN+rVV10's least direct gap is weak: its Kane energy 2|p|²/m is 0.10 eV, as a mean over polarisations. The first transition at that point whose mean Kane energy is 1 eV or more lies 1.20 eV higher. But absorption is strong just above that gap, so the transition across the least direct gap doesn't describe the edge.", "Some polarisation reaches 1 per μm at 1.46 eV, and at 2.22 eV all of them do, a spread of 0.76 eV. The first polarisation lies at 20° from c and the last nearly perpendicular to the ac plane, 84° apart. In between, the strongest absorption falls back to 0.52 per μm, at 1.77 eV.", "Up to 8 eV, the mean ε₂, smoothed by 0.1 eV, has 5 peaks, of which the lowest in energy and the most prominent are 5.2 at 1.5 eV, 7.1 at 3.0 eV, 6.9 at 4.7 eV and 5.3 at 6.9 eV.", "Light of 589 nm lies above the direct gap, so the index there is the real part of a complex one, which we haven't tested and which can change fast with the wavelength. The mean index rises by 0.1519 from 656 to 486 nm, for an Abbe number of 13.2, which doesn't count, since the crystal absorbs at or near those wavelengths.", "Sunlight (AM1.5G) offers 31.7 mA/cm² above the band gap of 1.43 eV, of which a film 500 nm thick on a mirror, with no reflection at its front, absorbs 26.9. With only the radiative loss of a perfect absorber with that gap, a film's efficiency would be 27.9%. That is as uncertain as the absorption near the edge.", "The shift exceeds the gap that it corrects, so the strength of the absorption near the edge is uncertain. Where that absorption is strong, the index is uncertain too, even at long wavelengths. In a magnet one shift for all transitions is crude, and those within an ion's own shell, which colour many such crystals, are missing.", "The remaining notes are on the crystal's structure and ground state.", "The magnetic order is undecided, since the lowest states are too close to rank with confidence.", "The gap depends on the order: in r²SCAN+rVV10 and on the same k-points, another state, with a net moment of 1.0 μB per formula unit, has a gap that is 0.11 eV narrower."]}, "run_times": {"this_property": ["HSE06 single point with band energies (32 atoms, 12 k-points, bands at 10 k-points, spin-polarised): 2.6 min on 32 vCPUs (Intel Xeon).", "r²SCAN+rVV10 single point with independent-particle optics (32 atoms, 60 k-points, 318 bands, k·p interpolation between the k-points, spin-polarised): 4.9 min on 16 vCPUs (Intel Xeon).", "r²SCAN+rVV10 single point with independent-particle optics (32 atoms, 60 k-points, 1 k-point for the optics, 88 empty bands, spin-polarised): 4.0 min on 16 vCPUs (Intel Xeon).", "Together these used 3.8 vCPU-hours."]}}